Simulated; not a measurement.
{"formula": "CeCm3(PO4)4", "space_group": "Cm", "property": "band gap", "method": {"name": "HSE06, without phonons or spin–orbit coupling", "program": "dft", "known_error": "We have no test on such magnets, and in our tests on four magnetic dioxides of actinides HSE06 missed the measured gap by 0.3 eV on average."}, "notes": ["Whether the gap is direct is left open, since the calculated cell is nearly 2 copies of a smaller one, whose bands it folds together.", "Spin–orbit coupling, which is left out, splits a partly filled f shell, and may change this gap markedly.", "The remaining notes are on the crystal's structure and ground state.", "Nearly all the compounds of Cm from which the hull is built are copies of like elements' compounds, so a missing competing phase is likelier than usual.", "r²SCAN+U can choose the wrong magnetic order, or give one to a crystal that really has none."], "caution": "The crystal's structure or ground state is in some doubt; see the notes after the results.", "values": {"band_gap_eV": 4.5, "gap_type": null, "least_direct_gap_eV": null, "band_gap_with_spin_orbit_eV": null, "sizes_of_the_largest_moments_within_atomic_spheres_μB": {"Cm": 6.51, "Ce": 0.94}}, "structure": {"cell": {"a": 9.445, "b": 7.1, "c": 9.444, "beta": 97.49}, "sites": [["Ce", "2a", -0.0004, 0, 0.0002], ["Cm", "2a", 0.1243, 0, 0.6246], ["Cm", "2a", 0.4995, 0, 0.5005], ["Cm", "2a", 0.6248, 0, 0.1261], ["P", "2a", 0.2513, 0, 0.2517], ["P", "2a", 0.3755, 0, 0.8739], ["P", "2a", 0.7478, 0, 0.749], ["P", "2a", 0.8736, 0, 0.3768], ["O", "2a", 0.2135, 0, 0.8825], ["O", "2a", 0.2416, 0, 0.4137], ["O", "2a", 0.3843, 0, 0.7119], ["O", "2a", 0.4134, 0, 0.2423], ["O", "2a", 0.7115, 0, 0.3857], ["O", "2a", 0.7378, 0, 0.9109], ["O", "2a", 0.8823, 0, 0.2147], ["O", "2a", 0.9095, 0, 0.7387], ["O", "4b", 0.1714, 0.3284, 0.6728], ["O", "4b", 0.1756, 0.172, 0.1759], ["O", "4b", 0.4506, 0.3288, 0.4527], ["O", "4b", 0.4518, 0.1704, 0.9513]], "relaxed_in": "r²SCAN+U (U = 1 eV on Ce)", "starting_structure": "a guess, made by putting other elements into another crystal's structure, with its cell estimated from like compounds, by learned potentials and a fit to DFT's volumes"}, "ground_state": {"method": "r²SCAN+U", "program": "dft", "energy_above_hull_meV_per_atom": 17, "band_gap_eV": 1.97, "band_gap_with_spin_orbit_eV": 1.93, "magnetic_order": "ferrimagnetic", "kind_of_order_is_decided_in_this_method": false}, "notes_on_the_results": {"notes": ["HSE06 with spin–orbit coupling isn't set up here for magnets. The change that the coupling makes in r²SCAN+U would leave a gap of 4.46 eV, but what it does to this partly filled shell there needn't hold in HSE06.", "The remaining notes are on the crystal's structure and ground state.", "The magnetic order is undecided, since the lowest states are too close to rank with confidence."]}, "run_times": {"this_property": ["HSE06 single point with band energies (24 atoms, 30 k-points, bands at 4 k-points, spin-polarised): 34 min on 16 vCPUs (Intel Xeon)."]}}